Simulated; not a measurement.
{"formula": "KH2SeI", "space_group": "Pmma", "property": "relaxed structure and formation energy", "method": {"name": "r²SCAN+rVV10", "program": "dft", "known_error": "On layered crystals in our tests, it missed measured formation enthalpies by 0.08 eV per atom and volumes by 1.9% on average. Its competing phases and elements may have used any of our builds. Put on one zero, their energies agreed within 0.13 meV per atom in nine of ten, but about one magnetic run in fifty ended in another state."}, "notes": ["A learned potential took the relaxation's first steps, and DFT finished it. No distortion of lower symmetry was looked for, except any that an order of spins or orbitals brings, so the crystal may be unstable against one.", "The values with spin–orbit coupling rest on a further run, with no atom moved. All the others leave it out.", "The hull is built from a list of measured and predicted phases of these elements, in the same method. Most of those were relaxed by a learned potential and then loosely by DFT, which in a few left the potential's cell as it was.", "The formation energy leaves out zero-point energy, which matters with so much hydrogen.", "Our list of phases has no other structure of this formula, so none was compared.", "The gap in r²SCAN+rVV10 is typically 20 to 30% too narrow, by our tests.", "With spin–orbit coupling a gap in r²SCAN+rVV10 is usually too narrow, so it needn't be nearer the real one than the gap without."], "structure": {"cell": {"a": 9.48, "b": 4.925, "c": 6.567}, "sites": [["K", "2a", 0, 0, 0], ["H", "4k", 0.25, 0.2138, 0.468], ["Se", "2e", 0.25, 0, 0.626], ["I", "2f", 0.25, 0.5, 0.1005]], "relaxed_in": "r²SCAN+rVV10", "before_relaxation": {"source": "a calculated one, made by putting other elements into a structure from the Materials Project or the Crystallography Open Database and relaxing it with the learned potential PET-OMat", "space_group": "Pmma", "cell": {"a": 9.68, "b": 4.887, "c": 6.952}, "sites": [["K", "2a", 0, 0, 0], ["H", "4k", 0.25, 0.2159, 0.4849], ["Se", "2e", 0.25, 0, 0.6372], ["I", "2f", 0.25, 0.5, 0.1316]]}}, "values": {"formation_energy_eV_per_atom": -0.643, "energy_above_hull_meV_per_atom": 42, "cohesive_energy_eV_per_atom": 2.59, "band_gap_eV": 4.09, "gap_is_direct": false, "least_direct_gap_eV": 4.12, "density_g_per_cm3": 2.68, "volume_Å3_per_atom": 30.66, "magnetic_order": "none", "formation_energy_with_spin_orbit_eV_per_atom": -0.636, "band_gap_with_spin_orbit_eV": 3.9, "least_direct_gap_with_spin_orbit_eV": 3.9, "dimensions_of_bonding": 2, "is_polar": false, "nearest_neighbours_Å": {"H–Se": 1.48, "H–I": 2.8, "K–Se": 3.41}, "neighbours": {"K": "2 Se at 3.41 Å and 4 I at 3.48 Å", "H": "1 Se at 1.48 Å, facing 1 I at 2.80 Å (Se–H···I 165°)", "Se": "2 H at 1.48 Å (91° apart) and 2 K at 3.41 Å (K–Se–K 88°)", "I": "2 H at 2.80 Å (bonded to other atoms) and 4 K at 3.48 Å"}, "lowest_mixture_of_other_formulas": [{"formula": "H2Se", "space_group": "Pbcm", "share_of_atoms": 0.6, "formation_energy_eV_per_atom": -0.012, "structure_is_by_analogy": true}, {"formula": "KI", "space_group": "Fm-3m", "share_of_atoms": 0.4, "formation_energy_eV_per_atom": -1.693, "structure_is_from": "the Materials Project"}], "energy_above_that_mixture_meV_per_atom": 42}, "notes_on_the_results": {"notes": ["The strongest bonds, judged by their lengths, form layers, and the shortest contact between those is H–I at 2.80 Å.", "The formation energy is relative to bcc K, H₂ molecules, trigonal Se and solid I₂.", "No moments survive from a start with parallel spins.", "The band gap is indirect, from a point near k = (0.39, 0, 0) to Γ. At their nearest, the two edges' k-points lie 0.26 Å⁻¹ apart. The least direct gap lies at Γ. Here k is in the reciprocal axes of the conventional cell."]}, "run_times": {"relaxation_and_ground_state": ["r²SCAN+rVV10 single point, 2 runs (10 atoms): 3 s (24 k-points) and 10 s (36 k-points, spin-polarised) on 4 vCPUs (AMD EPYC).", "r²SCAN+rVV10 relaxation (10 atoms, 36 k-points, 8 steps): 20 s on 4 vCPUs (Intel Xeon).", "r²SCAN+rVV10 relaxation (10 atoms, 120 k-points, 2 steps): 3 s on 16 vCPUs (AMD EPYC).", "r²SCAN+rVV10 single point with band energies (10 atoms, 36 k-points, bands at 73 k-points): 11 s on 16 vCPUs (Intel Xeon).", "r²SCAN+rVV10 single point with band energies, 2 runs (10 atoms, 36 k-points): 7 s (bands at 7 k-points) and 8 s (bands at 15 k-points) on 4 vCPUs (Intel Xeon).", "r²SCAN+rVV10+SOC single point with band energies, 2 runs (10 atoms, 24 k-points): 4 s (bands at 12 k-points) and 5 s (with a search for the band edges over many further k-points) on 16 vCPUs (AMD EPYC).", "Together these used 9.3 vCPU-minutes."]}}